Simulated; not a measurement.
{"formula": "LaPd2Al2", "space_group": "P4/nmm", "property": "electron–phonon coupling and superconductivity", "method": {"name": "Harmonic phonons and their coupling to the electrons by linear response in r²SCAN, without spin–orbit coupling, and then the isotropic Eliashberg equations, with an assumed μ* of 0.13, the conventional value (arXiv:cond-mat/9604124), which we take at the phonons' root mean square energy", "program": "dft", "known_error": "In our tests on 39 superconductors it gave 0.3 to 5.5 times the measured transition temperature, and typically 1.3 times, on 20 its λ was typically 1.5 times the value inferred from experiment, and a few metals that hardly superconduct, or don't, got transitions of up to 12 K."}, "notes": ["The mesh of phonons stands for a supercell 13 Å wide. The electrons' smearing of 0.4 eV, with which the phonons were calculated, can hide a weak charge-density wave. For the sums over the Fermi surface, the phonons and their coupling were interpolated onto a much denser mesh.", "Spin fluctuations are left out, and if they are strong here they would lower the transition, or remove it.", "Our own script gets the gap at 0 K, which is Δ and not 2Δ, from the isotropic transition by Mitrović's fit, the coherence length from that gap, and the penetration depth from λ and the plasma energy, as means over directions for a crystal without defects."], "caution": "Some of these results are doubtful; see the notes after them.", "values": {"electron_phonon_coupling_lambda": 1.05, "lambda_by_the_element_that_moves": {"La": 0.3, "Pd": 0.54, "Al": 0.2}, "three_lowest_branches_share_of_lambda_percent": 45, "most_strongly_coupled_share_of_the_zone_that_gives_half_of_lambda_percent": 34, "superconducting_temperature_K": 5.3, "superconducting_temperature_at_other_mu_star_K": {"0.10": 6.4, "0.16": 4.2}, "superconducting_temperature_anisotropic_K": 5.3, "superconducting_temperature_by_mcmillans_formula_K": 5.3, "superconducting_temperature_by_allen_and_dynes_formula_K": 5.7, "superconducting_gap_meV": 0.89, "gap_spread_percent": 35, "london_penetration_depth_nm": 65, "coherence_length_nm": 49, "sommerfeld_coefficient_with_phonon_enhancement_mJ_per_K2_per_mol_of_formula_units": 19, "states_of_both_spins_at_fermi_level_per_eV_per_atom": 0.77, "plasma_energy_eV": 4.3, "root_mean_square_fermi_speed_1e6_m_per_s": 0.43, "coupling_weighted_logarithmic_mean_phonon_energy_meV": 7.0, "coupling_weighted_root_mean_square_phonon_energy_meV": 14, "lambda_times_mean_square_phonon_energy_meV2": 190, "phonon_energy_below_which_half_of_lambda_lies_meV": 7.9, "highest_phonon_energy_meV": 37}, "structure": {"origin_choice": 2, "cell": {"a": 4.424, "c": 10.077}, "sites": [["La", "2c", 0.25, 0.25, 0.2478], ["Pd", "2a", 0.75, 0.25, 0], ["Pd", "2c", 0.25, 0.25, 0.6295], ["Al", "2b", 0.75, 0.25, 0.5], ["Al", "2c", 0.25, 0.25, 0.8795]], "relaxed_in": "r²SCAN", "starting_structure": "a calculated one from the Materials Project"}, "ground_state": {"method": "r²SCAN", "program": "dft", "energy_above_hull_meV_per_atom": 0, "magnetic_order": "none"}, "notes_on_the_results": {"notes": ["The density of states is averaged over much less than 0.1 eV, and a mean over that range differs from it.", "The anisotropic transition temperature is from equations that let the gap vary over the Fermi surface, and follow the density of states away from the Fermi level. At a quarter of that temperature, the middle 90% of the states at the Fermi level have gaps of 0.71 to 1.03 meV, a spread of 35% of their mean.", "With an eighth of the points on the mesh for the Fermi surface, λ comes out 4% lower, and the transition 0.5 K lower. The density of states on the mesh for the Fermi surface is 7% above the converged one, so λ is probably about as much too high. The figure that is given for the states at the Fermi level is the converged one, and not the mesh's. There were 2 runs, in which the phonons' mesh, the k-points and the Fermi surface's mesh stood for supercells of the following widths. At 13, 38 and 100 Å, the Fermi surface wasn't well resolved, and λ was 1.05. The run at 13, 38 and 150 Å gave this result. The phonons' own mesh wasn't refined. At q = (0, 0, 0.5), q = (0.5, 0, 0.5) and q = (0.5, 0.5, 0.5) in the reciprocal axes of the cell that is given, where a distortion would double the primitive cell, the phonons are merely interpolated, so an instability there could be missed."]}, "run_times": {"this_property": ["r²SCAN single point, 2 runs (10 atoms): 7 s (75 k-points) and 15 s (432 k-points) on 4 vCPUs (AMD EPYC).", "r²SCAN relaxation (10 atoms, 196 k-points, 2 steps): 8 s on 16 vCPUs (AMD EPYC).", "r²SCAN DFPT electron–phonon coupling with its ground state, Boltzmann resistivity and Eliashberg equations, 2 runs (10 atoms, 216 k-points, 8-point q-mesh): 41 min (4,096-point fine k- and q-mesh) and 1.8 h (13,824-point fine k- and q-mesh) on 60 vCPUs (Intel Xeon).", "Together these used 149 vCPU-hours."]}}